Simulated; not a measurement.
{"formula": "TaNbVRu", "space_group": "P4mm", "property": "orbital make-up of the electronic states", "method": {"name": "r²SCAN, with Löwdin's projections of the states", "program": "our DFT code", "known_error": "In our tests on 61 crystals, our DFT code and VASP agreed within 0.05 eV on a centre and 1 point on a share nine times in ten, but another choice of orbitals often changes a share by 10 to 60% of itself, and typically moves a centre by 0.1 eV, or by 0.3 for an early metal's d and 0.7 for a metal's p."}, "notes": ["Our DFT code projects the states on free atoms' orbitals, made orthogonal by Löwdin's method, and our own script averages over energy, so counts and shares are approximate.", "A shell's centre is the mean energy of the middle 80% of its filled states, over all its element's atoms, and its marks are the means around their 10% and 90% points. Its count includes its share of the bonds, so a formally empty shell has one too.", "Energies are from the Fermi level, and states are counted down to −12 eV, or −17 for Ta 5d, Nb 4d and V 3d. A shell may have gaps between its marks, so its centre is a mean and needn't be a level. Weight in a distant band can pull a mark far out, and the centre too.", "Densities of states are of both spins, and are converged to about 5%, except beside narrow peaks and in dips. Those at the Fermi level are averaged over about 0.1 eV, so beside a steep edge they take in its tail.", "The rest of the states lies in shells that aren't named, such as most elements' outer s, or in no orbital, as between the atoms. Most metals' empty p shells aren't projected on, so their neighbours' counts and shares take in part of that weight.", "These states are calculated without spin–orbit coupling, which would split Ta 5d."], "values": {"filled_shells": {"Ta 5d": {"electrons_per_atom": 3.9, "centre_eV": -2.55, "lower_mark_eV": -4.6, "upper_mark_eV": -0.7}, "Nb 4d": {"electrons_per_atom": 4.2, "centre_eV": -2.45, "lower_mark_eV": -4.5, "upper_mark_eV": -0.7}, "V 3d": {"electrons_per_atom": 3.9, "centre_eV": -1.45, "lower_mark_eV": -3.4, "upper_mark_eV": -0.4}, "Ru 4d": {"electrons_per_atom": 7.3, "centre_eV": -3.19, "lower_mark_eV": -4.7, "upper_mark_eV": -1.3}}, "states_at_the_fermi_level_per_eV_per_atom": 0.48, "mean_states_per_eV_per_atom_in_ranges_from_the_fermi_level": {"−1.5 to 0 eV": 1.04, "−0.3 to 0 eV": 0.55, "0 to 0.3 eV": 0.62, "0 to 1.5 eV": 0.81}, "shares_at_the_fermi_level_percent": {"V 3d": 41, "Ru 4d": 17, "Nb 4d": 16, "Ta 5d": 13, "the rest": 13}, "states_at_the_fermi_level_per_eV_per_atom_of_its_element": {"Ta 5d": 0.25, "Nb 4d": 0.32, "V 3d": 0.78, "Ru 4d": 0.33}}, "structure": {"cell": {"a": 3.135, "c": 6.357}, "sites": [["Ta", "1a", 0, 0, 0], ["Nb", "1a", 0, 0, 0.4923], ["V", "1b", 0.5, 0.5, 0.2469], ["Ru", "1b", 0.5, 0.5, 0.7484]], "relaxed_in": "r²SCAN", "starting_structure": "a calculated one from the Alexandria database"}, "ground_state": {"method": "r²SCAN", "program": "our DFT code", "energy_above_hull_meV_per_atom": 16, "magnetic_order": "none"}, "notes_on_the_results": {"notes": ["Within 1.5 eV of the Fermi level the density of states, per eV and atom and averaged over about 0.1 eV, is highest (1.35) at −0.80 eV. Within 1.5 eV of the Fermi level it is lowest (0.48) at the Fermi level."]}, "run_times": {"this_property": ["Our DFT code, r²SCAN single point with density of states (4 atoms, 726 k-points, 4,851-point k-mesh for the density of states): 29 s on 4 vCPUs (AMD EPYC)."]}}